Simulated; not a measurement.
{"formula": "V6MnAl", "space_group": "Pm-3", "property": "optical response and colour of a metal", "method": {"name": "r²SCAN", "program": "dft", "known_error": "In our tests on 21 metals, its reflectance near 633 nm missed the measured one by 4 percentage points in the median, but by 19 to 28 in copper, TiN and AuAl₂, and in an earlier test by 38 in VN."}, "notes": ["The spectrum is that of independent particles, without local fields or spin–orbit coupling. The free electrons' damping isn't calculated, but taken as 0.1 eV. The transitions between bands are smeared by 0.1 eV, and their lifetimes, which would smooth peaks and dips, are left out.", "A reflectance is a flat surface's at normal incidence, and the colour is that of its mirror reflection in daylight. They and ε are means over polarisations. The film is free-standing and has that mean ε, and the sunlight is AM1.5G. The sphere is far smaller than the wavelength, and a value for a range is a mean over photon energy.", "These are the figures of the magnetic order that is given, and can change much with that order. The plasma energy and colour can be far off if the moments are false.", "The lowest plasmon is taken as the first energy at which ε₁ rises through zero with an ε₂ under 2, or under 5 if that zero is sharp. The strongest peak of energy loss can lie far higher. Over 8 eV ε₁ often grazes zero, so the plasmon can be many eV wide, and another zero could have counted. Its energy hasn't been tested against measurement.", "The remaining notes are on the crystal's structure and ground state.", "r²SCAN can give a metal moments that are too large, or that the real one lacks, and can choose the wrong order."], "structure": {"cell": {"a": 4.74}, "sites": [["V", "6f", 0.2442, 0, 0.5], ["Mn", "1a", 0, 0, 0], ["Al", "1b", 0.5, 0.5, 0.5]], "relaxed_in": "r²SCAN", "starting_structure": "a guess, made by putting other elements into a known structure and scaling its cell"}, "values": {"unscreened_plasma_energy_of_free_electrons_eV": 2.4, "lowest_plasmon_eV": 20.06, "interband_onset_eV": null, "reflectance_percent": {"450 nm": 56, "550 nm": 63, "633 nm": 65, "650 nm": 66}, "permittivity_at_633_nm": {"ε1": -8.9, "ε2": 29}, "interband_ε2": {"0.5 eV": 107, "0.75 eV": 91, "1 eV": 68, "1.25 eV": 57, "1.5 eV": 47, "2 eV": 28, "3 eV": 21, "5 eV": 9.3}, "plasmonic_quality_−ε1/ε2_at_633_nm": 0.31, "colour_CIELAB": {"L*": 83, "a*": 1, "b*": 6, "C*": 6}, "sunlight_absorbed_by_an_opaque_piece_percent": 34, "daylight_through_a_10_nm_film_percent": 17, "absorption_of_a_small_sphere_in_water_um2_per_um3": {"400 to 700 nm": 12, "700 to 1350 nm": 2.8}, "mean_interband_ε2_from_800_to_2500_nm": 72}, "ground_state": {"method": "r²SCAN", "program": "dft", "energy_above_hull_meV_per_atom": 54, "magnetic_order": "ferrimagnetic"}, "notes_on_the_results": {"notes": ["The mean ε₁ first rises through zero at 0.14 eV, but with an ε₂ of 275 that is too damped to count as a plasmon. The lowest zero that is sharp, or has little loss, is the plasmon at 20.06 eV.", "The mean ε₂ of the transitions between bands is already over 1 at 0.3 eV, the lowest energy that is looked at, so no onset is given. A clear window, in which it stays under 1 just above the plasmon, is looked for only where the plasmon lies under 5 eV.", "The absorption of a small sphere of it in water has no strong, clear peak between 0.5 and 5 eV, but rises to 44 μm² per μm³ by 5 eV. The sphere's plasmon needs ε₁ near −3.5 and a small ε₂."]}, "run_times": {"this_property": ["r²SCAN single point with independent-particle optics (8 atoms, 864 k-points, 119 bands, k·p interpolation between the k-points, spin-polarised): 1.7 min on 4 vCPUs (AMD EPYC)."]}}